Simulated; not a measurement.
{"material": "amorphous Fe₇₀B₂₄W₆", "nominal_atomic_percent": {"B": 24.0, "Fe": 70.0, "W": 6.0}, "how_its_cells_were_made": "The learned potential PET-OMat-S 1.0 cooled 4 melts of about 100 atoms (starting temperature 2200 to 2600 K) at 61 to 71 K/ps, with its pressure corrected to DFT's, to 45% of their starting temperature, and then to 300 K in a few ps. VASP, in r²SCAN at one k-point, with collinear spin from a ferromagnetic start, then relaxed each glass's atoms and volume at 0 K. So fast a quench leaves more disorder than a real glass has, and the composition may really crystallise or unmix.", "cell": "Number 3 of 4. One cell's values scatter about the glass's.", "atoms_in_the_cell": {"B": 24, "Fe": 70, "W": 6}, "structure": {"method": "A learned potential's quench, relaxed in r²SCAN by VASP.", "cubic_cell_side_angstrom": 10.169, "positions_angstrom": {"B": [[3.67, 8.98, 1.82], [1.99, 3.97, 5.29], [7.79, 3.79, 4.98], [10.12, 6.03, 4.63], [9.99, 7.4, 0.77], [8.35, 8.48, 4.96], [2.92, 8.63, 8.65], [5.89, 4.29, 7.94], [6.06, 1.4, 0.01], [9.44, 2.14, 0.85], [4.8, 3.3, 4.11], [3.53, 5.8, 0.64], [3.2, 2.65, 1.59], [0.55, 6.84, 7.89], [6.5, 0.36, 3.05], [7.43, 6.21, 2.85], [9.87, 0.56, 1.63], [1.8, 3.55, 2.12], [7.08, 7.43, 1.62], [3.48, 9.33, 7.11], [2.77, 9.03, 3.39], [10.12, 8.78, 7.73], [6.36, 8.53, 7.91], [5.29, 7.89, 1.86]], "Fe": [[8.92, 4.72, 3.3], [4.84, 9.82, 8.98], [4.9, 9.15, 3.64], [1.51, 0.06, 7.7], [6.39, 4.4, 3.41], [1.79, 2.08, 8.88], [8.56, 8.86, 0.98], [6.81, 6.33, 7.55], [3.76, 3.06, 6.01], [3.9, 4.45, 2.27], [0.16, 5.74, 9.57], [9.38, 5.31, 7.43], [2.49, 6.25, 8.8], [5.63, 3.58, 10.13], [8.78, 7.59, 8.95], [7.88, 2.25, 9.37], [5.76, 2.02, 8.16], [7.3, 2.21, 3.54], [3.24, 0.69, 2.39], [7.85, 1.03, 7.23], [1.59, 5.93, 5.95], [5.79, 4.66, 5.75], [7.07, 8.42, 3.33], [1.35, 7.77, 4.28], [2.37, 4.09, 0.08], [5.32, 2.24, 2.09], [9.96, 2.18, 7.42], [5.53, 6.61, 3.75], [6.37, 7.69, 9.87], [4.56, 7.67, 7.84], [7.78, 3.65, 7.1], [7.74, 3.53, 1.31], [5.34, 10.03, 6.52], [2.8, 0.0, 5.26], [1.34, 5.04, 3.48], [8.47, 6.02, 1.0], [8.11, 8.91, 7.03], [1.1, 0.35, 3.58], [1.14, 8.93, 1.72], [6.26, 2.35, 5.74], [7.19, 0.07, 5.04], [0.05, 4.25, 1.37], [9.92, 3.41, 9.38], [3.96, 1.79, 10.1], [1.5, 6.28, 1.21], [10.0, 4.05, 5.45], [8.85, 10.08, 3.37], [1.39, 1.76, 1.11], [2.61, 10.06, 0.01], [5.68, 5.82, 1.3], [9.74, 7.38, 6.16], [2.73, 2.67, 3.71], [7.73, 0.99, 1.39], [4.85, 1.2, 4.29], [8.88, 1.93, 5.29], [4.94, 5.68, 9.22], [3.65, 5.07, 4.55], [3.83, 7.77, 0.17], [7.57, 4.94, 9.31], [1.02, 8.23, 9.46], [6.24, 7.94, 5.8], [3.83, 3.63, 8.38], [1.56, 4.14, 7.54], [3.55, 1.26, 7.5], [3.98, 5.56, 6.95], [1.41, 1.96, 5.73], [5.5, 9.92, 1.24], [10.03, 9.86, 5.74], [7.21, 9.97, 9.27], [1.84, 8.08, 6.92]], "W": [[9.78, 0.37, 9.51], [9.39, 7.37, 3.04], [3.74, 7.72, 5.35], [7.84, 6.11, 5.12], [9.98, 2.43, 3.08], [3.31, 6.97, 2.69]]}}, "density": {"method": "The volume that VASP's r²SCAN gave after the learned potential's quench.", "known_error": "Against 31 measured amorphous metals it was 3% high on average, and its root-mean-square error in a change was 9%.", "g_per_cm3": 8.32}}